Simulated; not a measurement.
{"formula": "Na2Se", "space_group": "Fm-3m", "property": "point defect", "of": {"defect": "F on Se's site"}, "method": {"name": "HSE06 supercell at one k-point, with the atoms held where r²SCAN+rVV10 left them after a search in PBEsol, and corrected for its size", "program": "VASP 6.6.1, with our DFT code for the band gap and the permittivities, and pydefect 0.10.1 for the correction"}, "notes": ["Charges from +1 to −1 were calculated, in a supercell of 48 atoms whose images lie 11.7 Å apart. There, at one mean-value k-point, away from Γ, VASP relaxed twelve defect structures with PBEsol, and then, with r²SCAN+rVV10, the best at each charge that the defect held. A relaxation stops, often at its first step in the second functional, once it is predicted to gain under 4 meV more in the first or 8 meV in the second, and that gain is counted. One that runs out of steps may have up to 50 meV left. The size correction (after Kumagai and Oba) uses a static permittivity of 6.3.", "Only the nearest neighbours are listed, so longer bonds may be left out.", "The remaining notes are on the crystal's structure and ground state.", "The gap in r²SCAN+rVV10 is typically 20 to 30% too narrow, by our tests."], "caution": "Some of these results are doubtful; see the notes after them.", "structure": {"cell": {"a": 6.751}, "sites": [["Na", "8c", 0.25, 0.25, 0.25], ["Se", "4a", 0, 0, 0]], "relaxed_in": "r²SCAN+rVV10", "starting_structure": "a measured one from the Crystallography Open Database"}, "values": {"host_band_gap_eV": 3.04, "stable_charges": [1, 0], "transition_levels": [{"charges": "+1/0", "above_valence_band_eV": 2.66, "below_conduction_band_eV": 0.39}]}, "ground_state": {"method": "r²SCAN+rVV10", "program": "our DFT code", "energy_above_hull_meV_per_atom": 0, "magnetic_order": "none"}, "notes_on_the_results": {"notes": ["VASP then ran HSE06 on three of the defect's structures and on the perfect cell, with the atoms held. Those are the states that were stable in r²SCAN or might become so, and the hybrid hasn't tested any other charge. The valence-band top is the perfect cell's highest level, moved by r²SCAN's step from its k-point to the true top, and the gap of 3.0 eV is HSE06's by our DFT code.", "As the Fermi level rises through the gap, the defect's charge goes from +1 to 0. (+1/0) lies 2.66 eV above the valence-band top and 0.39 eV below the conduction-band bottom. No negative state was found to be stable in the gap (though the crossing (0/−1) lies only 0.26 eV inside the conduction band).", "Counting from the valence-band top, the study from r²SCAN+rVV10's energies, in the same gap, has (+1/0) at 2.51 eV.", "At a charge of +1, it has 4 Na at 2.31 Å, where Se had 8 Na at 2.92 Å (of which 4 Na are now 4.02 Å away), and lies 1.1 Å off the site. At a charge of 0, with one unpaired electron, it has 4 Na at 2.24 Å, where Se had 8 Na at 2.92 Å (of which 4 Na are now 4.10 Å away), and lies 1.5 Å off the site.", "At a charge of −1 the extra electrons spread widely from each of the search's usual starting structures that settled in PBEsol, whose conduction band lies too low. So three distorted starting structures were relaxed again at a k-point where that band lies 1.03 eV higher. The lowest structure that kept those electrons localised was relaxed in r²SCAN+rVV10 at the usual k-point, and kept them there too.", "HSE06 often makes so wide a gap too narrow, by a few tenths of an eV or, in the widest, by over 2 eV, so levels may lie further from one edge or both than is given, and one just inside the true gap may be missed.", "The remaining notes are on the crystal's structure and ground state.", "Learned potentials relaxed some other structures of this formula and put them higher, and DFT didn't calculate them, so one may still be lower."], "on_the_method": {"known_error": "Twenty donors' levels were 0.13 eV from measured ones on average, but the eight deeper than 0.1 eV were 0.3 off and the worst 1.2."}}, "run_times": {"this_property": ["Our DFT code, r²SCAN single point, 2 runs (3 atoms): 4 s (5×5×5 k-mesh) and 5 s (8×8×8 k-mesh) on 4 vCPUs (AMD EPYC).", "Our DFT code, r²SCAN single point with band energies, 2 runs (3 atoms, 5×5×5 k-mesh): 5 s (bands at 9 k-points) and 6 s (bands at 47 k-points) on 4 vCPUs (AMD EPYC).", "Our DFT code, HSE06 single point with band energies (3 atoms, 5×5×5 k-mesh, bands at 1 k-point): 8 s on 16 vCPUs (AMD EPYC).", "Our DFT code, r²SCAN single point with band energies (3 atoms, 6×6×6 k-mesh, bands at 4 k-points): 6 s on 4 vCPUs (AMD EPYC).", "Our DFT code, r²SCAN DFPT Γ-point phonons, permittivity and Born charges with their ground state (3 atoms, 6×6×6 k-mesh, further k-points of its own for the field's response): 21 s on 4 vCPUs (AMD EPYC).", "pydefect, finite-size charge corrections, 13 runs: 1 to 3 s each on 4 vCPUs (AMD EPYC), summing to 26 s.", "Its runs, timed or not, include those on the perfect crystal, and the semilocal search for the defect's structures."]}}